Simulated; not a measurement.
{"material": "amorphous SiO₂/largely crystalline HfO₂ with an oxide layer of Ti, at 3.6×10¹⁴ cations/cm²", "family": "thinner and thicker dipole layers between amorphous silica and largely crystalline hafnia", "design": {"dopant": "Ti", "codopant": null, "share": 50, "cations": 4}, "added_cations_1e14_per_cm2": {"Ti": 3.63}, "method": "Learned potentials made this structure. NEP89 quenched the two films, and PET-MAD relaxed them, and then, with every mass set to 25 u, melted the middle of the stack at 5000 K, held it at 3200 K for 4.5 ps, cooled it to 1400 K in 9 ps and then to 100 K, and relaxed it. r²SCAN at 500 eV (PAW, Γ point, dipole correction) then relaxed it for up to 12 steps, towards 0.12 eV/Å. Atoms tagged 0 stayed where the potentials put them, and those tagged 2 moved as one body. The undoped stacks' and crystalline oxides' values were calculated beforehand in the DFT code, with the same PAW files. A threshold shift is the vacuum step of a blank, which is the same stack with a layer of HfO₂, less this stack's. The blank's layer has as many cations as this one. What HSE06 adds to the blank is taken from a blank with eight. No cell was tested for whether bonds still join the silica to the hafnia.", "check_against_measurements": "At this dose the method failed its check. With La, Al and Y, mean shifts from the blank were 0.165 V off, where predicting no shift gives 0.166, though the three came out in the measured order. From the stack with no layer, which wasn't the check's zero, they were 0.05 V off. The measured values were interpolated or scaled from other doses, and the other elements and quantities are unchecked at this one. Measured with Ti alone, in other stacks: about +0.25 V for 1 nm of its oxide (Maeng et al., Applied Physics Letters 96, 082905, 2010).", "limits": "There is no silicon channel, gate metal or fixed charge, and the layer was put at the interface by hand. The potentials have no explicit long-range electrostatics. PET-MAD's energies favour large dipoles more than r²SCAN's do, so it probably exaggerates differences between layers. The slab's free faces can set its gap. The melt's height is fixed by an assumed volume for each oxide, which the added thickness mostly repeats.", "note": "This is one small glass. Its step scatters from glass to glass by 0.6 to 1.2 V, depending on the layer, so only the mean of many is a prediction. A state's shares are as the DFT code divides it among the atoms, and another division would give other shares.", "zero_of_the_shifts": "The blank only adds HfO₂ to HfO₂, which should shift nothing, yet its vacuum step lies 0.21 ± 0.05 V from that of the stack with no layer, for an unknown cause. So the zero of these shifts is unsure by about that much, and those from the blank were mostly more negative than the measured ones. This layer's mean shift is negative from the blank and positive from the stack with no layer, so the calculation doesn't show which way it moves a threshold.", "threshold_shift_of_all_cells_V": {"mean": -0.083, "standard_error": 0.065, "cells": 126, "mean_from_the_stack_with_no_layer": 0.122}, "r2SCAN": {"vacuum_step_hafnia_less_silica_eV": -1.47, "slab_gap_eV": 3.169, "highest_filled_state_shares": {"O": 0.95, "Si": 0.0, "Hf": 0.05, "Ti": 0.0}, "lowest_empty_state_shares": {"O": 0.2, "Si": 0.01, "Hf": 0.01, "Ti": 0.79}, "threshold_shift_V": 0.073, "largest_force_left_eV_per_angstrom": 0.114, "dopants": {"Ti": {"effective_coordination_number": 4.37, "oxygen_bond_angstrom": 1.873, "share_of_its_oxygens_on_Si": 0.73, "share_of_its_oxygens_on_Hf": 0.27}}, "Si_O_Si_bridges": 39, "oxygens_on_one_Si": 18, "O_O_bonds": 0}, "structure_from_the_learned_potentials": {"cell_angstrom": [10.5, 10.5, 28.0], "elements": "O Si Si Si O O O Si O O O Si Si O Si O Si Si Si O Si O O Si O O O Si Si O O O O O Si O O Si O O Si O O O O Si O O Si O O O O Si O Si O O O Si Si O O Si O O O O O O O O O O O O O O O Hf O O O Hf O O O Hf O O Hf O Hf O O O O Hf O O O Hf O O Hf O O Hf Hf Hf O O O Hf O Hf O O O O O Hf Hf Hf Hf O O O Hf Hf O O Hf O O O Hf Hf Hf O Hf O O O O O Ti O O Ti Ti Ti O O O O", "tags": "001111000001101110010001101001100011101001111100110101001111100011011110122121111112121212212111211222211221211221212212121221111222122211212221111111111111", "positions_angstrom": [[3.377, 3.662, 6.012], [4.443, 4.417, 6.996], [7.392, 6.879, 8.94], [4.325, 0.612, 9.781], [6.936, 9.165, 10.536], [4.38, 3.362, 11.382], [4.053, 10.207, 8.46], [3.452, 9.07, 7.458], [10.32, 10.194, 5.825], [0.429, 7.787, 7.109], [9.6, 4.135, 7.323], [4.169, 7.772, 13.537], [5.969, 9.486, 11.786], [0.727, 4.237, 5.368], [0.388, 1.944, 15.357], [9.639, 2.712, 14.69], [0.45, 8.489, 11.356], [1.226, 7.245, 8.457], [0.24, 4.218, 8.442], [10.282, 1.666, 16.871], [5.361, 7.169, 6.94], [0.87, 9.965, 8.28], [9.397, 2.346, 5.335], [8.448, 9.182, 10.026], [0.379, 1.164, 10.317], [4.699, 8.564, 6.554], [9.472, 3.17, 12.144], [9.644, 3.925, 5.736], [10.428, 0.563, 8.955], [3.191, 6.549, 13.105], [8.928, 0.006, 9.294], [4.219, 6.012, 6.873], [7.773, 5.666, 7.968], [6.551, 6.678, 5.948], [1.624, 0.815, 11.288], [5.214, 1.884, 9.338], [10.404, 3.616, 9.881], [0.819, 9.331, 6.78], [0.529, 8.448, 14.862], [2.749, 7.837, 8.295], [1.814, 3.294, 6.215], [8.529, 8.02, 8.888], [2.871, 1.028, 10.328], [3.326, 8.901, 14.308], [4.018, 3.184, 16.635], [3.294, 2.274, 15.502], [6.019, 4.172, 6.603], [0.948, 5.666, 8.553], [7.303, 9.375, 14.508], [6.901, 9.942, 13.023], [9.992, 1.498, 7.702], [0.415, 7.333, 12.498], [1.41, 1.772, 5.804], [4.982, 3.408, 9.85], [2.364, 9.515, 6.329], [7.235, 5.285, 6.458], [4.967, 8.292, 12.211], [9.456, 4.277, 18.235], [0.827, 7.812, 9.945], [0.406, 3.302, 11.419], [6.873, 5.242, 11.347], [4.112, 3.984, 8.52], [5.928, 7.349, 8.468], [10.37, 1.303, 6.121], [7.341, 6.506, 10.504], [1.374, 2.147, 12.176], [1.483, 3.366, 7.813], [9.415, 8.969, 11.308], [7.999, 5.252, 12.571], [1.32, 4.609, 11.708], [6.42, 4.177, 10.183], [8.346, 4.826, 5.342], [8.328, 5.243, 14.997], [3.35, 5.292, 20.848], [10.349, 0.041, 20.845], [8.561, 1.589, 18.938], [6.849, 7.819, 20.658], [5.052, 1.268, 18.856], [1.758, 2.819, 15.497], [3.263, 7.458, 18.352], [6.644, 6.554, 16.931], [4.731, 8.878, 18.048], [7.859, 7.794, 14.267], [10.35, 3.818, 22.234], [1.867, 8.632, 17.367], [8.598, 2.524, 22.605], [9.861, 6.863, 16.615], [1.6, 1.154, 21.127], [3.476, 0.743, 16.148], [5.099, 7.776, 22.613], [3.35, 3.816, 22.23], [7.148, 9.586, 17.9], [5.102, 1.154, 21.128], [0.535, 5.476, 14.302], [1.531, 6.691, 19.076], [3.998, 2.47, 14.068], [3.348, 2.565, 20.644], [8.647, 0.291, 17.179], [5.08, 6.531, 19.046], [1.604, 4.964, 22.664], [3.35, 0.038, 20.842], [8.6, 6.41, 21.145], [1.599, 2.524, 22.598], [6.821, 2.909, 13.224], [9.789, 7.048, 14.591], [8.6, 10.221, 22.661], [10.351, 5.294, 20.852], [6.604, 7.805, 18.53], [10.349, 9.074, 22.24], [1.953, 9.538, 15.543], [6.822, 1.391, 16.896], [5.1, 2.523, 22.6], [10.342, 2.569, 20.646], [8.422, 5.447, 17.115], [5.1, 4.963, 22.663], [10.463, 7.772, 18.367], [10.341, 7.821, 20.659], [8.597, 7.778, 22.62], [1.716, 1.386, 19.035], [6.848, 2.567, 20.645], [4.998, 3.892, 18.772], [8.599, 1.157, 21.13], [6.68, 2.581, 18.533], [5.102, 6.406, 21.141], [6.851, 3.816, 22.233], [8.526, 6.854, 18.858], [3.564, 6.206, 16.9], [1.739, 3.885, 18.428], [5.352, 10.485, 17.028], [3.35, 9.072, 22.237], [6.852, 5.292, 20.85], [1.601, 10.219, 22.658], [0.123, 2.751, 18.598], [5.099, 10.219, 22.659], [1.597, 7.778, 22.612], [8.602, 4.965, 22.665], [5.111, 5.015, 17.03], [3.268, 2.718, 18.6], [6.85, 9.072, 22.239], [9.875, 9.568, 18.089], [1.6, 6.407, 21.142], [6.851, 0.039, 20.845], [3.348, 7.817, 20.656], [5.569, 4.667, 14.882], [5.968, 9.592, 15.397], [5.343, 7.204, 14.486], [6.616, 5.993, 14.141], [6.997, 4.024, 17.219], [5.004, 0.092, 11.145], [1.527, 5.892, 12.918], [5.127, 3.554, 13.126], [8.51, 3.616, 13.579], [8.504, 10.134, 15.279], [0.918, 0.553, 14.789], [1.422, 9.763, 11.757], [5.654, 5.399, 12.449]]}, "structure_after_r2SCAN": {"cell_angstrom": [10.5, 10.5, 28.0], "elements": "O Si Si Si O O O Si O O O Si Si O Si O Si Si Si O Si O O Si O O O Si Si O O O O O Si O O Si O O Si O O O O Si O O Si O O O O Si O Si O O O Si Si O O Si O O O O O O O O O O O O O O O Hf O O O Hf O O O Hf O O Hf O Hf O O O O Hf O O O Hf O O Hf O O Hf Hf Hf O O O Hf O Hf O O O O O Hf Hf Hf Hf O O O Hf Hf O O Hf O O O Hf Hf Hf O Hf O O O O O Ti O O Ti Ti Ti O O O O", "tags": "001111000001101110010001101001100011101001111100110101001111100011011110122121111112121212212111211222211221211221212212121221111222122211212221111111111111", "positions_angstrom": [[3.377, 3.662, 6.012], [4.443, 4.417, 6.996], [7.37, 6.85, 8.967], [4.281, 0.583, 9.801], [6.889, 9.163, 10.503], [4.294, 3.303, 11.363], [4.053, 10.207, 8.46], [3.452, 9.07, 7.458], [10.32, 10.194, 5.825], [0.429, 7.787, 7.109], [9.6, 4.135, 7.323], [4.062, 7.654, 13.485], [5.905, 9.406, 11.761], [0.727, 4.237, 5.368], [0.204, 1.654, 15.278], [9.469, 2.442, 14.614], [0.399, 8.465, 11.343], [1.226, 7.245, 8.457], [0.24, 4.218, 8.442], [10.097, 1.377, 16.795], [5.361, 7.169, 6.94], [0.87, 9.965, 8.28], [9.397, 2.346, 5.335], [8.416, 9.186, 10.018], [0.331, 1.131, 10.349], [4.699, 8.564, 6.554], [9.45, 3.165, 12.12], [9.644, 3.925, 5.736], [10.428, 0.563, 8.955], [3.079, 6.453, 13.017], [8.92, -0.02, 9.251], [4.219, 6.012, 6.873], [7.773, 5.666, 7.968], [6.551, 6.678, 5.948], [1.586, 0.771, 11.315], [5.172, 1.85, 9.36], [10.357, 3.568, 9.846], [0.819, 9.331, 6.78], [0.43, 8.103, 14.851], [2.749, 7.837, 8.295], [1.814, 3.294, 6.215], [8.525, 7.97, 8.942], [2.813, 0.98, 10.324], [3.198, 8.758, 14.27], [3.811, 2.952, 16.566], [3.135, 2.027, 15.418], [6.019, 4.172, 6.603], [0.948, 5.666, 8.553], [7.19, 9.17, 14.463], [6.853, 9.814, 13.001], [9.992, 1.498, 7.702], [0.326, 7.243, 12.407], [1.41, 1.772, 5.804], [4.936, 3.373, 9.852], [2.364, 9.515, 6.329], [7.235, 5.285, 6.458], [4.91, 8.2, 12.196], [9.228, 3.934, 18.191], [0.801, 7.83, 9.922], [0.376, 3.244, 11.38], [6.8, 5.18, 11.362], [4.112, 3.984, 8.52], [5.928, 7.349, 8.468], [10.37, 1.303, 6.121], [7.246, 6.457, 10.523], [1.339, 2.109, 12.196], [1.483, 3.366, 7.813], [9.381, 8.994, 11.303], [7.907, 5.178, 12.59], [1.333, 4.546, 11.577], [6.375, 4.112, 10.201], [8.346, 4.826, 5.342], [8.159, 4.977, 14.983], [3.132, 4.94, 20.775], [10.13, -0.31, 20.772], [8.352, 1.261, 18.885], [6.63, 7.468, 20.585], [4.851, 0.933, 18.787], [1.583, 2.522, 15.387], [3.046, 7.168, 18.277], [6.454, 6.278, 16.844], [4.549, 8.559, 17.979], [7.702, 7.582, 14.228], [10.131, 3.466, 22.161], [1.671, 8.364, 17.338], [8.379, 2.173, 22.532], [9.67, 6.558, 16.568], [1.381, 0.803, 21.055], [3.294, 0.51, 16.119], [4.88, 7.425, 22.54], [3.132, 3.465, 22.158], [6.951, 9.282, 17.834], [4.882, 0.802, 21.055], [0.322, 5.244, 14.11], [1.327, 6.36, 18.999], [3.9, 2.232, 14.015], [3.129, 2.214, 20.571], [8.463, -0.006, 17.166], [4.874, 6.178, 18.945], [1.385, 4.613, 22.592], [3.131, -0.313, 20.769], [8.381, 6.058, 21.072], [1.38, 2.172, 22.525], [6.736, 2.814, 13.151], [9.618, 6.776, 14.559], [8.381, 9.869, 22.589], [10.132, 4.942, 20.779], [6.386, 7.496, 18.454], [10.13, 8.722, 22.167], [1.784, 9.284, 15.515], [6.63, 1.108, 16.847], [4.881, 2.172, 22.527], [10.123, 2.218, 20.574], [8.224, 5.149, 17.093], [4.881, 4.612, 22.59], [10.269, 7.46, 18.318], [10.122, 7.469, 20.586], [8.378, 7.426, 22.547], [1.501, 1.038, 18.963], [6.63, 2.216, 20.572], [4.763, 3.547, 18.742], [8.38, 0.806, 21.057], [6.469, 2.282, 18.475], [4.883, 6.054, 21.068], [6.632, 3.465, 22.16], [8.316, 6.523, 18.796], [3.351, 5.941, 16.811], [1.548, 3.53, 18.338], [5.175, 10.186, 16.969], [3.131, 8.721, 22.164], [6.633, 4.941, 20.777], [1.382, 9.868, 22.586], [-0.07, 2.434, 18.537], [4.88, 9.868, 22.586], [1.378, 7.426, 22.539], [8.383, 4.614, 22.593], [4.885, 4.745, 17.033], [3.067, 2.343, 18.513], [6.631, 8.72, 22.166], [9.682, 9.256, 18.051], [1.381, 6.055, 21.069], [6.632, -0.312, 20.772], [3.129, 7.466, 20.583], [5.368, 4.462, 14.835], [5.835, 9.368, 15.322], [5.167, 7.017, 14.475], [6.439, 5.811, 14.151], [6.764, 3.762, 17.203], [4.929, 0.032, 11.17], [1.412, 5.8, 12.823], [5.021, 3.395, 13.115], [8.43, 3.495, 13.549], [8.396, 9.88, 15.257], [0.716, 0.25, 14.721], [1.389, 9.718, 11.778], [5.556, 5.291, 12.448]]}, "run_times": ["melt and quench of 2 cells with the learned potential PET-MAD, 64 runs (156 atoms): 2,020 to 5,730 s each on 4 vCPUs (AMD EPYC, Intel Xeon).", "r²SCAN relaxation, 128 runs (156 atoms): 102 to 724 s each on 16 vCPUs (AMD EPYC, Intel Xeon).", "HSE06 single point, 4 runs (156 atoms): 364 to 575 s each on 16 vCPUs (AMD EPYC)."]}